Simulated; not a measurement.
{"formula": "Ba2Si5N8", "space_group": "Pmn2_1", "property": "second-order optical susceptibility", "method": {"name": "r²SCAN perturbation theory to third order, for the electrons at low frequency with the ions held", "program": "The DFT code, with our own scripts for the figures over directions", "known_error": "In our tests on 17 crystals with gaps over 1.5 eV in r²SCAN, a main entry was typically 15% from the one measured with infrared light and at worst 3 times it, in NaNO₂, and small entries were far rougher."}, "notes": ["The response has local fields but no excitons, and keeps r²SCAN's own gap, which is about 3.3 eV on its k-mesh, though a mesh can miss the band edges.", "d is half of χ⁽²⁾, in Voigt's notation with x, y and z along a, b and c. Symmetry, and Kleinman's at low frequency, gives the entries that aren't listed, and all change sign in the inverted crystal.", "A powder's d is Kurtz and Perry's root mean square over orientations, which ignores phase matching. The largest d is a size, without its sign.", "The remaining notes are on the crystal's structure and ground state.", "The gap in r²SCAN is typically 20 to 30% too narrow, by our tests."], "structure": {"cell": {"a": 5.784, "b": 6.968, "c": 9.387}, "sites": [["Ba", "2a", 0, 0.1201, 0], ["Ba", "2a", 0, 0.1442, 0.3676], ["Si", "2a", 0, 0.5804, 0.9072], ["Si", "2a", 0, 0.6001, 0.4712], ["Si", "2a", 0, 0.9475, 0.6903], ["Si", "4b", 0.2493, 0.6639, 0.1887], ["N", "2a", 0, 0.4235, 0.6031], ["N", "2a", 0, 0.5818, 0.0973], ["N", "2a", 0, 0.8014, 0.8386], ["N", "2a", 0, 0.8242, 0.5327], ["N", "4b", 0.2383, 0.0947, 0.6982], ["N", "4b", 0.2469, 0.554, 0.3611]], "relaxed_in": "r²SCAN", "starting_structure": "a calculated one from the Materials Project"}, "values": {"powder_d_pm_per_V": 1.95, "largest_d_with_pump_and_harmonic_polarised_alike_pm_per_V": 2.81, "light_polarised_for_that_d": "at θ = 54° from z and φ = 0° from x", "d_pm_per_V": {"d31": -2.39, "d32": -1.43, "d33": -0.25}, "refractive_indices_for_light_polarised": {"along a": 2.144, "along b": 2.156, "along c": 2.138}, "miller_ratio_pm_per_V": 0.042}, "ground_state": {"method": "r²SCAN", "program": "dft", "energy_above_hull_meV_per_atom": 0, "magnetic_order": "none"}, "notes_on_the_results": {"notes": ["Miller's ratio is the powder's d over the cube of the mean linear susceptibility. The run bounds its own numerical error at 0.01 pm/V in an entry of d."]}, "run_times": {"this_property": ["r²SCAN DFPT Raman tensors and χ⁽²⁾ with their ground state (30 atoms, 18 k-points, 48-point k-mesh for the density and further k-points of its own for the field's response): 2.4 min on 16 vCPUs (AMD EPYC)."]}}